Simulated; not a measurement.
{"formula": "NiPt5", "space_group": "C2/m", "property": "plasma frequency and Fermi velocity", "method": {"name": "r²SCAN", "program": "The DFT code and BoltzTraP2 26.3.1", "known_error": "In our tests on 28 metals, its plasma frequencies missed the measured ones by 13% in the median and were mostly too high, most of all in the magnets Fe and FeSn, at 1.7 and 2.6 times the measured."}, "notes": ["BoltzTraP2 interpolated the bands from 4730 irreducible k-points. The sums over the Fermi surface are at 300 K, without spin–orbit coupling. The plasma frequency is Drude's, unscreened. All electrons are taken to have one mean free path λ, which isn't calculated. Correlations that make electrons heavier are left out.", "These are the figures of the magnetic order that is given, and can change much with that order.", "The remaining notes are on the crystal's structure and ground state.", "r²SCAN can give a metal moments that are too large, or that the real one lacks, and can choose the wrong order."], "caution": "The crystal's structure or ground state is in some doubt; see the notes after the results.", "structure": {"cell": {"a": 12.042, "b": 2.758, "c": 5.493, "beta": 103.8}, "sites": [["Ni", "2a", 0, 0, 0], ["Pt", "2c", 0, 0, 0.5], ["Pt", "4i", 0.3339, 0, 0.1669], ["Pt", "4i", 0.3417, 0, 0.6783]], "relaxed_in": "r²SCAN", "starting_structure": "a calculated one from the Alexandria database"}, "values": {"plasma_frequency_eV": 6.29, "rms_fermi_velocity_1e5_m_per_s": 5.01, "resistivity_times_mean_free_path_1e-16_ohm_m2": 7.17, "lowest_plasma_frequency_eV": 5.16, "highest_plasma_frequency_eV": 7.27, "resistivity_times_mean_free_path_along_best_axis_1e-16_ohm_m2": 5.53, "resistivity_times_mean_free_path_along_worst_axis_1e-16_ohm_m2": 10.0, "spin_polarisation_of_current_percent": 6}, "ground_state": {"method": "r²SCAN", "program": "dft", "energy_above_hull_meV_per_atom": 2, "magnetic_order": "ferromagnetic", "kind_of_order_is_decided_in_this_method": false}, "notes_on_the_results": {"notes": ["The plasma frequency is 7.27 eV along b, 6.27 at 6° from the normal to the ab plane and 5.16 at 6° from a, with a root mean square of 6.29.", "The resistivity times λ is 5.53 × 10⁻¹⁶ Ω m² along b, 7.27 at 3° from the normal to the ab plane and 10.0 at 3° from a, with a harmonic mean of 7.17.", "The mean plasma frequency is 4.57 eV for the majority spin and 4.33 eV for the minority spin, which add in squares. In these sums the two spins have 0.40 and 0.50 states per eV and atom, with root-mean-square velocities of 5.46 and 4.61 × 10⁵ m/s. With one relaxation time, the current's spin polarisation is 6%, in favour of the majority spin.", "The remaining notes are on the crystal's structure and ground state.", "The magnetic order is undecided, since the lowest states are too close to rank with confidence."]}, "run_times": {"this_property": ["r²SCAN single point with band energies, 16 runs (6 atoms, 972 k-points, spin-polarised): from 26 s (bands at 533 k-points) to 39 s (bands at 591 k-points) on 16 vCPUs (AMD EPYC), summing to 8.7 min.", "BoltzTraP2, band interpolation and Boltzmann transport, 3 runs (6 atoms, 21 bands): from 24 s (262 irreducible k-points) to 49 s (1,598 irreducible k-points) on 4 vCPUs (AMD EPYC), summing to 1.8 min.", "BoltzTraP2, band interpolation and Boltzmann transport (6 atoms, 21 bands, 4,730 irreducible k-points): 76 s on 32 vCPUs (AMD EPYC).", "Together these used 3.1 vCPU-hours."]}}